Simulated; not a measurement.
{"formula": "Ca2La2N3", "space_group": "C2/m", "property": "magnetic moments under pressure", "method": {"name": "r²SCAN, from cells of slightly less and more volume with the shape and atoms relaxed, at 0 K", "program": "dft", "known_error": "In our tests of r²SCAN on three strongly magnetic metals, the net moment's fall with pressure was within 12% of the measured one in two of them, but three times too small in YFe₂, and in 29 crystals whose d ln m/d ln V was 1 or more, another meta-GGA found no magnetic order in half, and typically differed by a factor of two in the rest."}, "notes": ["The remaining notes are on the crystal's structure and ground state.", "r²SCAN can give a metal moments that are too large, or that the real one lacks, and can choose the wrong order."], "caution": "The crystal's structure or ground state is in some doubt; see the notes after the results.", "values": {"log_moment_slope_with_log_volume": -0.11, "hydrostatic_bulk_modulus_GPa": 73.8}, "structure": {"cell": {"a": 12.451, "b": 3.717, "c": 6.261, "beta": 103.41}, "sites": [["Ca", "4i", 0.1468, 0, 0.3584], ["La", "4i", 0.3773, 0, 0.1173], ["N", "2a", 0, 0, 0], ["N", "4i", 0.2499, 0, 0.7607]], "relaxed_in": "r²SCAN", "starting_structure": "a calculated one from the Alexandria database"}, "ground_state": {"method": "r²SCAN", "program": "dft", "energy_above_hull_meV_per_atom": 26, "magnetic_order": "ferromagnetic", "kind_of_order_is_decided_in_this_method": false}, "notes_on_the_results": {"notes": ["With 2% less and more volume (steps of 0.02 in ln V), and the shape and atoms relaxed, in the same magnetic order, the pressure changes by +1.52 and −1.44 GPa, which is a bulk modulus of 73.8 GPa. Each 1% of volume changes a by 0.30%, b by 0.26% and c by 0.40%, and the angles too.", "The integral of the spin density's size, which is 0.14 μB per atom, changes by +0.28% when squeezed and by −0.16% when stretched, so d ln m/d ln V is −0.11. The net moment changes by +0.003 and −0.002 μB per formula unit.", "The remaining notes are on the crystal's structure and ground state.", "The magnetic order is undecided, since a rougher run with opposed spins, which are slight within the atomic spheres, ended near or below parallel spins and wasn't followed up.", "The ground state's bands, in r²SCAN, touch or overlap only slightly, and that functional can close a real gap."]}, "run_times": {"this_property": ["r²SCAN relaxation in a fixed cell, 9 runs (7 atoms, 640 k-points, spin-polarised): from 26 s (4 steps) to 39 s (5 steps) on 16 vCPUs (AMD EPYC), summing to 4.7 min."]}}